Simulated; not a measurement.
{"formula": "BiMnIn2S6", "space_group": "P-1", "property": "orbital make-up of the electronic states", "method": {"name": "r²SCAN, with Löwdin's projections of the states", "program": "our DFT code", "known_error": "In our tests on 61 crystals, our DFT code and VASP agreed within 0.05 eV on a centre and 1 point on a share nine times in ten, but another choice of orbitals often changes a share by 10 to 60% of itself, and typically moves a centre by 0.1 eV, or by 0.3 for an early metal's d and 0.7 for a metal's p."}, "notes": ["Our DFT code projects the states on free atoms' orbitals, made orthogonal by Löwdin's method, and our own script averages over energy, so counts and shares are approximate.", "A shell's centre is the mean energy of the middle 80% of its filled states, over all its element's atoms, and its marks are the means around their 10% and 90% points. Its count includes its share of the bonds, so a formally empty shell has one too.", "Energies are from the valence-band top, and states are counted down to −12 eV, or −17 for Bi 6s, Bi 6p, In 5s, In 5p and S 3p. A shell may have gaps between its marks, so its centre is a mean and needn't be a level. Weight in a distant band can pull a mark far out, and the centre too.", "The shares of the highest filled and the lowest empty state are means over any states that are degenerate with them. Those within 0.3 eV can differ, since a flatter band nearby can outweigh that state.", "The rest of the states lies in shells that aren't named, such as most elements' outer s, or in no orbital, as between the atoms. Most metals' empty p shells aren't projected on, so their neighbours' counts and shares take in part of that weight.", "These states are calculated without spin–orbit coupling, which would split Bi 6p and In 5p.", "The remaining notes are on the crystal's structure and ground state.", "Without spin–orbit coupling, the gap in r²SCAN of a compound of Pb, Bi or Po can be far wider than the real one, as it is in PbTe and Bi₂Te₃.", "r²SCAN can choose the wrong magnetic order, or give one to a crystal that really has none."], "caution": "The crystal's structure or ground state is in some doubt; see the notes after the results.", "values": {"filled_shells": {"Bi 6s": {"electrons_per_atom": 2.0, "centre_eV": -9.84, "lower_mark_eV": -13.5, "upper_mark_eV": -2.4}, "Bi 6p": {"electrons_per_atom": 2.1, "centre_eV": null, "lower_mark_eV": null, "upper_mark_eV": -1.9}, "Mn 3d": {"electrons_per_atom": 5.2, "centre_eV": -3.12, "lower_mark_eV": -4.3, "upper_mark_eV": -1.1}, "In 5s": {"electrons_per_atom": 0.9, "centre_eV": -6.61, "lower_mark_eV": -12.9, "upper_mark_eV": -3.4}, "In 5p": {"electrons_per_atom": 1.5, "centre_eV": null, "lower_mark_eV": null, "upper_mark_eV": -1.6}, "S 3p": {"electrons_per_atom": 4.7, "centre_eV": -2.44, "lower_mark_eV": -5.0, "upper_mark_eV": -0.6}}, "shares_within_0.3_eV_of_the_valence_band_top_percent": {"S 3p": 77, "Mn 3d": 12, "Bi 6s": 5, "In 5p": 2, "Bi 6p": 1, "In 5s": 1, "the rest": 3}, "shares_within_0.3_eV_of_the_conduction_band_bottom_percent": {"S 3p": 54, "Mn 3d": 30, "In 5p": 3, "In 5s": 2, "Bi 6p": 2, "the rest": 7}, "shares_of_the_highest_filled_state_percent": {"S 3p": 81, "Bi 6s": 8, "Mn 3d": 7, "In 5p": 1, "the rest": 3}, "shares_of_the_lowest_empty_state_percent": {"S 3p": 48, "Mn 3d": 32, "In 5p": 4, "In 5s": 4, "Bi 6p": 2, "Bi 6s": 1, "the rest": 9}}, "structure": {"cell": {"a": 6.741, "b": 8.269, "c": 8.802, "alpha": 87.78, "beta": 81.29, "gamma": 83.08}, "sites": [["Bi", "2i", 0.2454, 0.0947, 0.403], ["Mn", "2i", 0.2494, 0.7383, 0.7705], ["In", "2i", 0.2073, 0.5875, 0.2599], ["In", "2i", 0.2909, 0.2312, 0.9151], ["S", "2i", 0.0739, 0.1247, 0.138], ["S", "2i", 0.1347, 0.4699, 0.7799], ["S", "2i", 0.1376, 0.7724, 0.4841], ["S", "2i", 0.3448, 0.0137, 0.7135], ["S", "2i", 0.3679, 0.7333, 0.0347], ["S", "2i", 0.4336, 0.3695, 0.3651]], "relaxed_in": "r²SCAN", "starting_structure": "a calculated one from the Alexandria database"}, "ground_state": {"method": "r²SCAN", "program": "our DFT code", "energy_above_hull_meV_per_atom": 94, "magnetic_order": "antiferromagnetic"}, "notes_on_the_results": {"notes": ["Part of Bi 6p lies far down, among the s bands, which pull its lower mark down to −12.0 eV, and can pull its centre too, which comes out at −4.29 eV, so neither is given as a value.", "Part of In 5p lies far down, among the s bands, which pull its lower mark down to −12.8 eV, and can pull its centre too, which comes out at −5.93 eV, so neither is given as a value.", "The remaining notes are on the crystal's structure and ground state.", "The crystal's relaxation began in space group C2/c with 20 atoms in the primitive cell, and didn't keep that symmetry.", "The ground state's band edges weren't searched for again with spin–orbit coupling, so its gap with that may be too wide."]}, "run_times": {"this_property": ["Our DFT code, r²SCAN single point with density of states (40 atoms, 36 k-points, 210-point k-mesh for the density of states, spin-polarised): 8.8 min on 16 vCPUs (AMD EPYC)."]}}